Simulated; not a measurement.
{"formula": "AgMnH2Cl8", "space_group": "C2/m", "property": "relaxed structure and formation energy", "method": {"name": "r²SCAN+U+rVV10 (U = 1.7 eV on Mn)", "program": "dft", "known_error": "On molecular and organic crystals with hydrogen in our tests, none with a Hubbard U, it put 14 formation energies 0.1 eV per atom below their measured enthalpies, and made volumes 5% too small, on average. Its competing phases and elements may have used any of our builds. Put on one zero, their energies agreed within 0.13 meV per atom in nine of ten, but about one magnetic run in fifty ended in another state."}, "notes": ["The hull is built from a list of measured and predicted phases of these elements, in the same method. Most of those were relaxed by a learned potential and then loosely by DFT, which in a few left the potential's cell as it was.", "The energies of the metals with a U, and of O₂, F₂ and Cl₂, each have a shift that is fitted to measured formation enthalpies.", "A label such as Cl1 counts that element's sites, in the structure's order.", "Through its 6 Cl, Ag shares edges with 2 Mn. Through its 6 Cl, Mn shares edges with 2 Ag.", "Our list of phases has no other structure of this formula, so none was compared.", "Its gap is called direct or indirect in the zone of the magnetic cell, which is twice as large as the crystal's primitive cell and folds its bands.", "r²SCAN+U+rVV10 can choose the wrong magnetic order, or give one to a crystal that really has none."], "caution": "Some of these results are doubtful; see the notes after them.", "values": {"formation_energy_eV_per_atom": -0.701, "energy_above_hull_meV_per_atom": 32, "band_gap_eV": 0.6, "gap_is_direct": true, "least_direct_gap_eV": 0.6, "density_g_per_cm3": 2.87, "volume_Å3_per_atom": 21.59, "magnetic_order": "antiferromagnetic", "kind_of_order_is_decided_in_this_method": true, "net_moment_μB_per_formula_unit": 0.0, "dimensions_of_bonding": 1, "is_polar": false, "nearest_neighbours_Å": {"H–Cl": 1.32, "Mn–Cl": 2.27, "Ag–Cl": 2.48}, "neighbours": {"Ag": "6 Cl (4 at 2.48 and 2 at 2.89 Å) [AgCl₆ octahedron, uneven bonds, angles 82 to 98°]", "Mn": "6 Cl (2 at 2.27 and 4 at 2.30 Å) [MnCl₆ octahedron]", "H": "1 Cl at 1.32 Å, facing 1 Cl at 2.12 Å (Cl–H···Cl 174°)", "Cl1": "1 H at 2.12 Å (bonded to another atom) and 1 Mn at 2.27 Å", "Cl2": "1 H at 1.32 Å and 1 Ag at 2.89 Å", "Cl3": "1 Mn at 2.30 Å and 1 Ag at 2.48 Å (Mn–Cl–Ag 93°)"}, "shortest_distances_of_other_pairs_Å": {"Ag–Mn": 3.48}, "lowest_mixture_of_other_formulas": [{"formula": "HCl", "space_group": "Cmc2_1", "share_of_atoms": 0.333, "formation_energy_eV_per_atom": -0.576, "structure_is_from": "the Materials Project"}, {"formula": "MnCl3", "space_group": "P-1", "share_of_atoms": 0.333, "formation_energy_eV_per_atom": -1.253, "structure_is_by_analogy": true}, {"formula": "Ag3Cl5", "space_group": "C2/m", "share_of_atoms": 0.222, "formation_energy_eV_per_atom": -0.551, "structure_is_by_analogy": true}, {"formula": "Cl2", "share_of_atoms": 0.111}], "energy_above_that_mixture_meV_per_atom": 32}, "structure": {"cell": {"a": 9.771, "b": 7.626, "c": 6.955, "beta": 91.43}, "sites": [["Ag", "2a", 0, 0, 0], ["Mn", "2c", 0, 0, 0.5], ["H", "4i", 0.2802, 0, 0.8002], ["Cl", "4i", 0.2325, 0, 0.5016], ["Cl", "4i", 0.2951, 0, 0.9891], ["Cl", "8j", 0.0025, 0.2144, 0.7317]], "relaxed_in": "r²SCAN+U+rVV10 (U = 1.7 eV on Mn)", "before_relaxation": {"source": "a calculated one from the Alexandria database", "space_group": "P-1", "cell": {"a": 6.654, "b": 7.019, "c": 7.109, "alpha": 89.07, "beta": 84.45, "gamma": 88.98}, "sites": [["Ag", "1a", 0, 0, 0], ["Mn", "1c", 0, 0.5, 0], ["H", "2i", 0.2546, 0.2015, 0.2996], ["Cl", "2i", 0.1998, 0.2686, 0.8465], ["Cl", "2i", 0.2002, 0.4956, 0.2383], ["Cl", "2i", 0.1995, 0.7299, 0.8464], ["Cl", "2i", 0.2756, 0.0151, 0.3172]]}}, "notes_on_the_results": {"notes": ["DFT reaches this structure both by itself and after a learned potential has taken the relaxation's first steps. No distortion of lower symmetry was looked for, except any that an order of spins or orbitals brings, so the crystal may be unstable against one.", "The crystal's relaxation began in space group P-1 with 12 atoms in the primitive cell, and ended within 0.03 Å of the higher symmetry of space group C2/m.", "The strongest bonds, judged by their lengths, form chains, and the shortest contact between those is H–Cl at 3.12 Å. Between atoms other than H it is Cl–Cl at 3.50 Å.", "The formation energy is relative to fcc Ag, Mn's fitted energy, H₂ molecules and Cl₂'s fitted energy.", "Occupations of the d shells' natural orbitals, out of 1 for each spin, with U = 1.7 eV on Mn: Mn, majority 1.00 × 3, 0.65, 0.62 and minority 0.34, 0.30, 0.11, 0.10, 0.07.", "The crystal has moments on Ag, which has no U, and in our tests on such compounds the gap in r²SCAN+U+rVV10 was typically a third of HSE06's."]}, "run_times": {"relaxation_and_ground_state": ["The learned potential PET-OMat, first guess at the structure, which DFT may not use (12 atoms): 7 s on 4 vCPUs (AMD EPYC).", "r²SCAN+U+rVV10 single point, 35 runs (spin-polarised): from 8 s (12 atoms, 36 k-points) to 60 s (48 atoms, 30 k-points, light settings) on 16 vCPUs, summing to 10 min.", "r²SCAN+U+rVV10 search for the lowest filling of the orbitals, 2 runs (12 atoms, 8 k-points, spin-polarised, light settings): 29 to 46 s each on 4 vCPUs (Intel Xeon).", "r²SCAN+U+rVV10 relaxation, 7 runs (spin-polarised): from 13 s (12 atoms, 60 k-points, 2 steps) to 2.1 min (12 atoms, 384 k-points, 3 steps) on 16 vCPUs (Intel Xeon), summing to 7.7 min.", "r²SCAN+U+rVV10 single point with band energies, 3 runs (24 atoms, 84 k-points, spin-polarised): from 23 s (bands at 15 k-points) to 3.0 min (bands at 100 k-points) on 16 vCPUs, summing to 5.7 min.", "Together these used 6.4 vCPU-hours."]}}